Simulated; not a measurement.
{"title": "HF breaking the last Ge–Ge back bond of (*Ge)GeF₃, on Ge(100)-(2×1), with one F on each dimer atom (after 2 F₂)", "sort": "cleavage of the last back bond", "process": "chemical etching, by neutral molecules or atoms in a vacuum, with no ions, light or solvent", "equation": "(*Ge)GeF₃ + HF(g) → *GeH + GeF₄(g)", "notation": "A star marks an atom that is bound to the rest of the solid, a dot a dangling bond, and (g) one molecule or atom in the gas.", "surface": "Ge(100)-(2×1), with one F on each dimer atom. It was made from the H-ended face, with F in place of each H. The surface had already been through (*Ge)₂(*GeF)GeF + F₂(g) → (*Ge)₂GeF₂ + *GeF₂. Then came (*Ge)₂GeF₂ + F₂(g) → (*Ge)GeF₃ + *GeF. Each earlier step gave the lowest such product that a search found, whatever its barrier. F84 also leans on Ge49, at 2.2 Å, which the site's formula leaves out.", "molecules": ["HF, hydrogen fluoride"], "series": [{"series": "A molecule breaks one of a surface atom's bonds (the proton's relay: none; the surface: Ge(100)-(2×1), with one F on each dimer atom; the site: 1; the bond: to *Ge (a back bond); the atom's end groups: F₃; the atom's bonds to the solid: 1; the earlier steps: 2 × F₂)", "what_changes": "the etchant", "here": "HF"}, {"series": "A molecule breaks one of a surface atom's bonds (the etchant: HF; the proton's relay: none; the atom's end groups: F₃; the atom's bonds to the solid: 1; the earlier steps: 2 × F₂; the kind of bond: one to the solid)", "what_changes": "the surface and its site", "here": "Ge(100)-(2×1), with one F on each dimer atom; site 1; (*Ge)GeF₃; bond to *Ge (a back bond)"}, {"series": "A molecule breaks one of a surface atom's bonds (the etchant: HF; the proton's relay: none; the surface: Ge(100)-(2×1), with one F on each dimer atom; the site: 1; the atom's end groups at first: F; the kind of bond: one to the solid; the earlier steps' gas: F₂)", "what_changes": "the number of earlier steps on that atom, and where an atom has unlike bonds the one that breaks", "here": "2, (*Ge)GeF₃, bond to *Ge (a back bond)"}, {"series": "A molecule breaks one of a surface atom's bonds (the etchant: HX; the proton's relay: none; the surface: Ge(100)-(2×1), with one X on each dimer atom; the site: 1; the bond: to *Ge (a back bond); the atom's end groups: X₃; the atom's bonds to the solid: 1; the earlier steps: 2 × X₂)", "what_changes": "the halogen X", "here": "F"}], "method": {"slab": "The slab was cut from the bulk crystal, with 7 atomic layers and an H-capped back. The lowest 2 layers and their H are held. For this record DFT relaxed all but the 32 held atoms of the slab's 84 (Ge₅₆H₁₆F₁₂), in a periodic cell of 11.31 by 11.31 Å at 90° (1.28 nm²) that is 25 Å high. The cell's sides and the held atoms' places were set beforehand, with our DFT code, another plane-wave PAW code.", "dft": "Plane-wave PAW DFT in VASP 6.6.1, with a cutoff of 500 eV, a 2×2 mesh of k-points shifted from Γ by 0.5 and 0.5 of a step, Gaussian smearing of 0.01 eV and a dipole correction. Each gas is one molecule in a box, at the same cutoff. The PAW datasets are VASP's F_GW_new, Ge_GW, Ge_d and H_GW, whose projectors are applied in real space on slabs. Of an element's two, the one with the d shell as valence is for its atoms in the bonds that the search named, those that leave, those bound to N, O or F before the step, and a gas's. Structures were converged on r²SCAN+rVV10's own forces, to 0.045 eV/Å unless a doubt says otherwise, by our optimiser, in which a learned potential only chooses the next point. Each energy is then a single point from a fresh start, with its total moment held at a whole number. Where a closed shell on a slab had orbitals that polarise easily, or a narrow gap, a start with opposed moments was tried too, and a triplet if that won, if the gap was narrow or, in r²SCAN+rVV10, if one atom had filled and empty levels close together. A molecule with a small gap was tried at other total moments. Other methods began from r²SCAN+rVV10's moments, and on a slab kept an open shell's total. The lowest state is given, and that search can miss a lower one. The values in HSE06-D3(BJ), rev-vdW-DF2 and RPBE are such single points on r²SCAN+rVV10's structures, and not those methods' own minima or saddles. RPBE has no dispersion term, so can put a state that dispersion binds, as it does a large adsorbed molecule, far too high. Short launches in RPBE start each run, seed its spins, and print the charges of r²SCAN+rVV10's orbitals, which they then hold still. Their energies and forces, of which VASP can warn, aren't used. HSE06's exact exchange is on VASP's coarser grid (PRECFOCK = Fast), which by an estimate puts about 1% of such cases off by 0.02 to 0.05 eV, or over 10% of a small value.", "search": "Paths were searched with the potential PET-MAD (PET-MAD-S 1.6, learned from r²SCAN without spin), with D3(BJ) added. From 1 choice of reacting atoms it relaxed 95 poses with the bonds half made, tried to climb from 1 of them to saddles, and drove the bonds from 10 other starts, and found 7 paths, repeats included. 2 of the lowest paths were then tried in DFT. The record gives one that runs downhill from the gas if there is one, and otherwise the lowest, preferring those without side reactions. Each saddle has a negative curvature in DFT, and was followed down on both sides. A lower path, or another reaction altogether, may exist. Any barrier between the gas and the path's start wasn't searched for in DFT. Beside those counts, a second search from 21 new starts, with another learned potential, offered DFT one further path. The path that is given came from it. The lowest product was also sought by a second search, from new starts.", "clusters": "A value “on a cluster” is the slab's in HSE06-D3(BJ), plus the named method's less HSE06-D3(BJ)'s on H13F5Ge6, which is cut from each structure around the reacting atoms, with H on its 12 cut bonds. A gas is its own cluster. Those runs are PySCF's, all-electron and scalar-relativistic (X2C), with density fitting and no counterpoise correction. The functionals are in x2c-TZVPPall with added diffuse functions, and the VV10 and rVV10 terms are evaluated on densities that were converged without them. Whatever the cluster leaves out, such as most of a molecule's binding by dispersion, stays the hybrid's. As a test of the cut, the change from r²SCAN+rVV10 to HSE06-D3(BJ) in the barrier differs by 0.04 eV between cluster and slab, or 2% of that value. In six steps of deposition, ωB97M-V's values on a cluster lay a mean 0.07 eV (6%) from its values on the whole slab in our DFT code, mostly binding more, and 0.19 eV (25%) for one adsorption.", "zero_point_terms": "They are harmonic, from the vibrations of 11 atoms at and around the reacting bonds, with all the others held. DFT's are from central differences of 0.03 Å, which soften the turning of an X–H, so that a free H₂'s or HF's reads up to about 200i cm⁻¹. "}, "known_errors": ["Where 17 saddles from the same search were set against experiments, mostly for small molecules on silicon and metals, r²SCAN+rVV10's energy from the gas was off by 0.38 eV on average (70% of their mean size), and too low in 16. Against seven measured activation energies of eliminations from silanes, halodisilanes and germanes in the gas, r²SCAN+rVV10 with zero-point terms was off by 0.18 eV on average (8%), and missed our mark on the changes between like reactions (0.28 eV off, or about 100% of their mean size). On those molecules ωB97M-V (7%) and CCSD(T) (5%) met our marks. The highest step of one atom's removal didn't predict the measured activation energies of eight whole etches of Si and SiO₂, and missed our mark. Three of those, all by halogens or their atoms, had a stage for which no path to a stable product was found, and the other five were off by 0.8 eV on average (about 80%). These checks, and any counts of repeated searches, are from calculations in our DFT code, another code. The quickest 26 of 28 steps that were searched afresh in both codes had the same sort of outcome, though in one a search found only a part of the path. Their r²SCAN+rVV10 barriers and other energies differed by a mean 0.018 eV (under 2%), and by at most 0.05 eV but for two reaction energies (0.13 and 0.28 eV), whose searches probably found different products. The other 2 weren't compared.", "In a random 44 steps with a whole barrier, a harder search from another seed moved that by a mean 0.04 eV (3%), and lowered no highest saddle by over 0.05 eV, but in two it found only a barrier 0.3 or 0.5 eV (5 or 48%) higher. Of eight with a partial or stray path, it lowered one by 1.05 eV (75% of those barriers' mean). Of 11 with no barrier, it gave a saddle in one. ", "Energies are electronic ones, extrapolated to no smearing, with no zero-point, thermal or entropy terms and no spin–orbit coupling. They hold for this slab and coverage, and the slab's size wasn't varied for this case.", "A surface that earlier steps prepared may not be in its lowest form. ", "The earlier steps leave the group in a pit, where its neighbours' new atoms can press on it, and its leaving relieves that strain. "], "doubts": ["Some of these results are doubtful; see the notes after them."], "reacting_bonds": {"mechanism_searched": "The reacting Ge atom gains F, and the Ge atom from which it parts gains H.", "site_and_mechanism": "directly", "bonds_to_form": ["Ge49–F85", "Ge41–H86"], "bonds_to_break": ["F85–H86", "Ge49–Ge41"]}, "outcome": "Two saddles were found on the path.", "values": [{"quantity": "barrier", "definition": "The energy of saddle 1 less that of the adsorbed complex. It's the path's largest rise from a minimum to a later saddle. The path itself starts 0.04 eV above the latter, and no barrier between those two was calculated.", "eV": {"r²SCAN+rVV10": 1.95, "HSE06-D3(BJ)": 2.11, "rev-vdW-DF2": 1.94, "RPBE": 1.92, "ωB97M-V on a cluster": 2.23}, "agreement": "The slab's 3 methods with dispersion span 0.17 eV, or 9% of r²SCAN+rVV10's value.", "zero_point_term_to_add_eV": {"r²SCAN+rVV10": -0.13}}, {"quantity": "saddle's energy from the gas", "definition": "The energy of saddle 1 less that of the reactants apart. It's negative where the saddle lies below the gas's level.", "eV": {"r²SCAN+rVV10": 1.3, "HSE06-D3(BJ)": 1.6, "rev-vdW-DF2": 1.39, "RPBE": 1.76, "ωB97M-V on a cluster": 1.67}, "agreement": "The slab's 3 methods with dispersion agree on the sign, and span 0.30 eV, or 23% of r²SCAN+rVV10's value. RPBE, without dispersion, has the same sign as r²SCAN+rVV10.", "zero_point_term_to_add_eV": {"r²SCAN+rVV10": -0.06}}, {"quantity": "reverse barrier", "definition": "The energy of saddle 1 less that of the path's end. It's the largest such rise on the way back from the path's end.", "eV": {"r²SCAN+rVV10": 1.43, "HSE06-D3(BJ)": 1.69, "rev-vdW-DF2": 1.36, "RPBE": 1.9, "ωB97M-V on a cluster": 1.79}, "agreement": "The slab's 3 methods with dispersion span 0.33 eV, or 23% of r²SCAN+rVV10's value.", "zero_point_term_to_add_eV": {"r²SCAN+rVV10": -0.08}}, {"quantity": "adsorption energy", "definition": "The energy of the adsorbed complex less that of the reactants apart. It's negative where the gas binds, before it reacts. Only places near the reacting sites were searched.", "eV": {"r²SCAN+rVV10": -0.65, "HSE06-D3(BJ)": -0.51, "rev-vdW-DF2": -0.55, "RPBE": -0.15, "ωB97M-V on a cluster": -0.57}, "agreement": "The slab's 3 methods with dispersion agree on the sign, and span 0.14 eV, or 22% of r²SCAN+rVV10's value. RPBE, without dispersion, has the same sign as r²SCAN+rVV10.", "zero_point_term_to_add_eV": {"r²SCAN+rVV10": 0.07}}, {"quantity": "reaction energy", "definition": "The energy of the products apart less that of the reactants apart. It's negative where the step releases energy. The surface after was relaxed from this path's end, and may not be in its lowest form.", "eV": {"r²SCAN+rVV10": 0.46, "HSE06-D3(BJ)": 0.31, "rev-vdW-DF2": 0.42, "RPBE": -0.52, "ωB97M-V on a cluster": 0.32}, "agreement": "The slab's 3 methods with dispersion agree on the sign, and span 0.15 eV, or 33% of r²SCAN+rVV10's value. RPBE, without dispersion, has the opposite sign to r²SCAN+rVV10.", "zero_point_term_to_add_eV": {"r²SCAN+rVV10": -0.01}}, {"quantity": "reaction energy before anything leaves", "definition": "The energy of the path's end less that of the reactants apart.", "eV": {"r²SCAN+rVV10": -0.13, "HSE06-D3(BJ)": -0.1, "rev-vdW-DF2": 0.04, "RPBE": -0.14, "ωB97M-V on a cluster": -0.13}, "agreement": "The slab's 3 methods with dispersion disagree on the sign, and span 0.17 eV, or 131% of r²SCAN+rVV10's value. RPBE, without dispersion, has the same sign as r²SCAN+rVV10.", "zero_point_term_to_add_eV": {"r²SCAN+rVV10": 0.02}}, {"quantity": "desorption energy of what leaves", "definition": "The energy of the products apart less that of the path's end. It includes the surface's relaxation afterwards, and no barrier to it was searched for.", "eV": {"r²SCAN+rVV10": 0.6, "HSE06-D3(BJ)": 0.41, "rev-vdW-DF2": 0.38, "RPBE": -0.38, "ωB97M-V on a cluster": 0.44}, "agreement": "The slab's 3 methods with dispersion agree on the sign, and span 0.22 eV, or 37% of r²SCAN+rVV10's value. RPBE, without dispersion, has the opposite sign to r²SCAN+rVV10.", "zero_point_term_to_add_eV": {"r²SCAN+rVV10": -0.03}}], "rate_constants": {"about": "log₁₀ of rates in s⁻¹ over one saddle at one site, by harmonic transition-state theory. Each takes its method's energies, and r²SCAN+rVV10's quantum vibrations of the atoms that the zero-point terms cover, with those under 50 cm⁻¹ raised to that. The spread is that of the methods with dispersion. It isn't the whole error, since tunnelling, other paths, anharmonic motion and the other atoms' entropy are left out. None is given where a barrier is too low for the theory, or from a molecule that the method binds by under 3kT. They haven't been checked against measurements, and aren't rates of growth or etching.", "tables": [{"of": "From the gas over saddle 1. It's for a free site and an ideal gas at 1 Torr, and holds while adsorbed molecules mostly desorb again. None is given where they would mostly fill the site.", "rates": [{"celsius": 25, "log10_per_second": {"r²SCAN+rVV10": null, "HSE06-D3(BJ)": -22.9, "rev-vdW-DF2": -19.5, "RPBE": -25.8, "ωB97M-V on a cluster": -24.1}}, {"celsius": 250, "log10_per_second": {"r²SCAN+rVV10": -9.1, "HSE06-D3(BJ)": -11.9, "rev-vdW-DF2": -10.0, "RPBE": -13.5, "ωB97M-V on a cluster": -12.6}, "spread_in_decades": 3.5}, {"celsius": 600, "log10_per_second": {"r²SCAN+rVV10": -4.2, "HSE06-D3(BJ)": -6.0, "rev-vdW-DF2": -4.8, "RPBE": -6.9, "ωB97M-V on a cluster": -6.4}, "spread_in_decades": 2.2}]}, {"of": "From the adsorbed complex over saddle 1. The molecule can desorb instead, so this doesn't rank gases by how readily they react.", "rates": [{"celsius": 25, "log10_per_second": {"r²SCAN+rVV10": -18.3, "HSE06-D3(BJ)": -21.0, "rev-vdW-DF2": -18.2, "RPBE": -17.7, "ωB97M-V on a cluster": -23.1}, "spread_in_decades": 4.9}, {"celsius": 250, "log10_per_second": {"r²SCAN+rVV10": -5.0, "HSE06-D3(BJ)": -6.6, "rev-vdW-DF2": -5.0, "RPBE": null, "ωB97M-V on a cluster": -7.8}, "spread_in_decades": 2.8}, {"celsius": 600, "log10_per_second": {"r²SCAN+rVV10": 2.0, "HSE06-D3(BJ)": 1.1, "rev-vdW-DF2": 2.0, "RPBE": null, "ωB97M-V on a cluster": 0.4}, "spread_in_decades": 1.6}]}, {"of": "Backwards from the path's end over saddle 1. The molecule can desorb instead, so this doesn't rank gases by how readily they react.", "rates": [{"celsius": 25, "log10_per_second": {"r²SCAN+rVV10": -10.7, "HSE06-D3(BJ)": -15.1, "rev-vdW-DF2": -9.4, "RPBE": null, "ωB97M-V on a cluster": -16.8}, "spread_in_decades": 7.4}, {"celsius": 250, "log10_per_second": {"r²SCAN+rVV10": -0.8, "HSE06-D3(BJ)": -3.3, "rev-vdW-DF2": -0.1, "RPBE": null, "ωB97M-V on a cluster": -4.3}, "spread_in_decades": 4.2}, {"celsius": 600, "log10_per_second": {"r²SCAN+rVV10": 4.5, "HSE06-D3(BJ)": 3.0, "rev-vdW-DF2": 4.9, "RPBE": null, "ωB97M-V on a cluster": 2.4}, "spread_in_decades": 2.5}]}]}, "notes": ["Where two minima follow each other on the path, the saddle between them wasn't located. They can differ in conformation or in bonding.", "A separate search over sites and conformers found no product of this equation alone that lies more than 0.05 eV below this path's."], "states": {"about": "All of these are r²SCAN+rVV10's, unless a key names another method. An atom's number is its place in the cell, and a bonded neighbour is any atom within about 1.3 times the sum of the covalent radii, which at a saddle can be a mere contact. Energies count from the surface before the step, with any arriving gas far away. An imaginary wavenumber is from DFT's curvature along a direction that the optimiser's model gave, so its size is roughly a lower limit. Stiff vibrations are the harmonic ones above 1300 cm⁻¹, of the atoms around the reacting bonds alone. A slab's gap and edges are those of the whole thin slab at its k-points, surface states and underside included, so they aren't the material's own. Those points omit Γ, so they can overstate even the slab's gap, and serve only to compare states. Where a molecule has no bound empty level, its LUMO is a state of its box. The dipole is the whole cell's, and is positive where its positive end is on top. Bader's charges are left out where their basins were doubtful, and on a slab with covalent bonds between like atoms, where their signs can mislead. Hirshfeld's are on another scale, and are usually several times smaller. ", "in_order": [{"state": "the surface before the step", "is": "a minimum", "lengths_Å": {"Ge49–Ge41": 2.43}, "bonded_neighbours_Å": {"Ge41": "Ge49 2.43, Ge56 2.44, Ge36 2.45, Ge33 2.46", "Ge49": "F73 1.70, F81 1.77, F83 1.78, F84 2.22, Ge41 2.43"}, "hirshfeld_charges_e": {"Ge41": 0.01, "Ge49": 0.5}, "gap_eV": {"r²SCAN+rVV10": 1.44, "HSE06-D3(BJ)": 1.83}, "band_edges_from_the_vacuum_eV": {"r²SCAN+rVV10": {"highest_filled": -7.5, "lowest_empty": -6.06}, "HSE06-D3(BJ)": {"highest_filled": -7.8, "lowest_empty": -5.98}}, "dipole_e_Å": -1.89}, {"state": "the arriving gas", "is": "a molecule of HF", "lengths_Å": {"F85–H86": 0.92}, "stiff_vibrations_per_cm": [4055], "bonded_neighbours_Å": {"F85": "H86 0.92", "H86": "F85 0.92"}, "hirshfeld_charges_e": {"F85": -0.22, "H86": 0.22}, "homo_lumo_gap_eV": {"r²SCAN+rVV10": 9.72, "HSE06-D3(BJ)": 10.73}}, {"state": "the adsorbed complex", "is": "a minimum off the path, the lowest that was found with the gas whole, which may lie at another site", "energy_eV": -0.65, "lengths_Å": {"F85–H86": 0.95, "H86–F78": 1.69, "F85–Ge49": 2.91}, "stiff_vibrations_per_cm": [3542], "bonded_neighbours_Å": {"Ge49": "F73 1.70, F81 1.77, F83 1.79, F84 2.22, Ge41 2.43", "F78": "Ge54 1.78", "F85": "H86 0.95", "H86": "F85 0.95"}, "hirshfeld_charges_e": {"Ge49": 0.5, "F78": -0.18, "F85": -0.17, "H86": 0.16}, "gap_eV": {"r²SCAN+rVV10": 1.45, "HSE06-D3(BJ)": 1.84}, "dipole_e_Å": -1.78}, {"state": "the path's start", "is": "a minimum", "energy_eV": -0.61, "lengths_Å": {"Ge49–F85": 3.09, "Ge41–H86": 3.23, "F85–H86": 0.95, "Ge49–Ge41": 2.42}}, {"state": "saddle 1", "is": "a saddle", "energy_eV": 1.3, "lengths_Å": {"Ge49–F85": 1.88, "Ge41–H86": 1.82, "F85–H86": 1.21, "Ge49–Ge41": 2.9}, "angles_deg": {"H86–F85–Ge49": 76, "Ge41–Ge49–F85": 74, "F85–H86–Ge41": 166, "Ge49–Ge41–H86": 42}, "imaginary_wavenumber_per_cm": 937, "stiff_vibrations_per_cm": [1302], "bonded_neighbours_Å": {"Ge41": "H86 1.82, Ge56 2.44, Ge33 2.45, Ge36 2.46, Ge49 2.90", "Ge49": "F73 1.69, F81 1.73, F83 1.79, F85 1.88, F84 1.97, Ge41 2.90", "F85": "H86 1.21, Ge49 1.88", "H86": "F85 1.21, Ge41 1.82"}, "hirshfeld_charges_e": {"Ge41": -0.03, "Ge49": 0.61, "F85": -0.1, "H86": 0.05}, "gap_eV": {"r²SCAN+rVV10": 1.44, "HSE06-D3(BJ)": 1.82}, "dipole_e_Å": -1.84}, {"state": "intermediate 1", "is": "a minimum", "energy_eV": 0.16, "lengths_Å": {"Ge49–F85": 1.72, "Ge41–H86": 1.53, "F85–H86": 2.43, "Ge49–Ge41": 3.4}}, {"state": "saddle 2", "is": "a saddle", "energy_eV": 0.2, "lengths_Å": {"Ge49–F85": 1.7, "Ge41–H86": 1.52, "F85–H86": 2.44, "Ge49–Ge41": 3.62}, "angles_deg": {"H86–F85–Ge49": 73, "Ge41–Ge49–F85": 70, "F85–H86–Ge41": 119, "Ge49–Ge41–H86": 35}, "stiff_vibrations_per_cm": [2207], "bonded_neighbours_Å": {"Ge41": "H86 1.52, Ge33 2.42, Ge36 2.43, Ge56 2.44", "Ge49": "F73 1.68, F85 1.70, F81 1.71, F83 1.75, F84 2.34", "F85": "Ge49 1.70", "H86": "Ge41 1.52"}, "hirshfeld_charges_e": {"Ge41": 0.04, "Ge49": 0.72, "F85": -0.18, "H86": -0.07}, "gap_eV": {"r²SCAN+rVV10": 1.43, "HSE06-D3(BJ)": 1.82}, "dipole_e_Å": -1.71}, {"state": "intermediate 2", "is": "a minimum", "energy_eV": -0.12, "lengths_Å": {"Ge49–F85": 1.69, "Ge41–H86": 1.51, "F85–H86": 3.51, "Ge49–Ge41": 4.65}, "other_bonds_since_the_reactants": "Ge49–F84 parted"}, {"state": "the path's end", "is": "a minimum", "energy_eV": -0.13, "lengths_Å": {"Ge49–F85": 1.69, "Ge41–H86": 1.52, "F85–H86": 3.88, "Ge49–Ge41": 4.79}, "stiff_vibrations_per_cm": [2208], "bonded_neighbours_Å": {"Ge41": "H86 1.52, Ge56 2.42, Ge36 2.43, Ge33 2.43", "Ge49": "F73 1.69, F85 1.69, F81 1.70, F83 1.72", "F85": "Ge49 1.69", "H86": "Ge41 1.52"}, "hirshfeld_charges_e": {"Ge41": 0.04, "Ge49": 0.75, "F85": -0.19, "H86": -0.05}, "gap_eV": {"r²SCAN+rVV10": 1.45, "HSE06-D3(BJ)": 1.84}, "dipole_e_Å": -1.66, "other_bonds_since_the_reactants": "Ge49–F84 parted"}, {"state": "the surface after the step", "is": "a minimum", "lengths_Å": {"Ge41–H86": 1.52}, "stiff_vibrations_per_cm": [2156], "bonded_neighbours_Å": {"Ge41": "H86 1.52, Ge56 2.42, Ge36 2.44, Ge33 2.44", "H86": "Ge41 1.52"}, "hirshfeld_charges_e": {"Ge41": 0.05, "H86": -0.04}, "gap_eV": {"r²SCAN+rVV10": 1.46, "HSE06-D3(BJ)": 1.85}, "band_edges_from_the_vacuum_eV": {"r²SCAN+rVV10": {"highest_filled": -7.3, "lowest_empty": -5.84}, "HSE06-D3(BJ)": {"highest_filled": -7.6, "lowest_empty": -5.75}}, "dipole_e_Å": -1.74}, {"state": "the leaving gas", "is": "a molecule of GeF₄", "lengths_Å": {"Ge49–F85": 1.69}, "bonded_neighbours_Å": {"Ge49": "F73 1.69, F85 1.69, F81 1.69, F83 1.69", "F85": "Ge49 1.69"}, "hirshfeld_charges_e": {"Ge49": 0.79, "F85": -0.2}, "homo_lumo_gap_eV": {"r²SCAN+rVV10": 8.15, "HSE06-D3(BJ)": 9.75}}]}, "structures": {"about": "Positions in Å of the reacting groups and the atoms that hold them, with the vacuum along +z. The minima and saddles are r²SCAN+rVV10's. The slab is periodic in its plane, so two bonded atoms may be printed a cell apart.", "the path's start": "Ge33 2.82 5.67 12.72; Ge36 5.70 2.83 12.56; Ge41 4.19 4.09 14.01; Ge49 5.57 4.70 15.90; Ge56 3.25 2.20 15.21; F73 5.33 5.63 17.31; F81 5.69 3.08 16.59; F83 7.31 4.82 15.54; F84 5.73 6.67 14.92; F85 2.55 5.28 16.22; H86 2.46 4.48 16.71", "saddle 1": "Ge33 2.81 5.61 12.66; Ge36 5.70 2.89 12.62; Ge41 4.22 4.20 14.08; Ge49 5.88 5.04 16.30; Ge56 3.27 2.27 15.23; F73 6.72 5.80 17.56; F81 5.60 3.41 16.80; F83 7.25 4.63 15.22; F84 5.92 6.69 15.21; F85 4.15 5.66 16.71; H86 4.04 5.17 15.61", "saddle 2": "Ge33 2.75 5.64 12.60; Ge36 5.70 2.83 12.52; Ge41 4.20 4.18 13.89; Ge49 6.13 4.90 16.87; Ge56 3.35 2.37 15.29; F73 7.24 5.62 17.91; F81 5.72 3.29 17.27; F83 7.03 4.49 15.43; F84 6.23 6.78 15.49; F85 4.59 5.63 16.99; H86 5.02 5.23 14.63", "the path's end": "Ge33 2.81 5.63 12.66; Ge36 5.67 2.84 12.50; Ge41 4.26 4.16 13.96; Ge49 6.97 5.25 17.75; Ge56 3.35 2.34 15.27; F73 7.57 4.55 19.17; F81 5.82 4.24 16.99; F83 8.26 5.60 16.68; F84 6.17 6.59 15.31; F85 6.21 6.70 18.16; H86 5.17 5.02 14.82"}, "notes_on_the_results": {"doubts": ["By intermediate 2, Ge49–F84 parted too. The equation doesn't show that, and the energies include it."]}, "run_times": ["search for the lowest product with the learned potential PET-MAD and D3(BJ), 3 runs (82 to 86 atoms): 99 to 358 s each on 16 vCPUs (AMD EPYC, Intel Xeon).", "relaxations with the learned potential PET-MAD and D3(BJ) (84 atoms): 218 s on 8 vCPUs (AMD EPYC).", "search for the step's paths with the learned potential PET-MAD and D3(BJ) (86 atoms): 2,101 s on 16 vCPUs (AMD EPYC).", "starts for a second search with the learned potential PET-MAD and D3(BJ) (86 atoms): 140 s on 8 vCPUs (Intel Xeon).", "searches for saddles and their ends with a learned potential, and not DFT (86 atoms): 121 s on one shared H100.", "single points on a second search's paths with the learned potential PET-MAD and D3(BJ) (86 atoms): 48 s on 4 vCPUs (Intel Xeon).", "first guesses at the step's saddles with the learned potential PET-MAD and D3(BJ) (86 atoms): 159 s on 16 vCPUs (Intel Xeon).", "relaxations with a learned potential, and not DFT (81 atoms): 17 s on one shared H100.", "checks of the proposed structures with the learned potential PET-MAD and D3(BJ) (86 atoms): 31 s on 8 vCPUs (Intel Xeon).", "single points of a molecule or a capped cluster in HSE06-D3(BJ), ωB97M-V, r²SCAN+rVV10, in a triple-zeta basis, in PySCF, 5 runs (22 to 24 atoms): 256 to 301 s each on 16 vCPUs (AMD EPYC, Intel Xeon).", "single points of a molecule or a capped cluster in HSE06-D3(BJ), ωB97M-V, r²SCAN+rVV10, in a triple-zeta basis, in PySCF, 3 runs (2 to 19 atoms): 10 to 190 s each on 8 vCPUs (AMD EPYC)."]}